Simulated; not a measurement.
{"formula": "Sc6GaTe2", "space_group": "P-62m", "property": "magnetic moments under pressure", "method": {"name": "r²SCAN, from cells of slightly less and more volume with the shape and atoms relaxed, at 0 K", "program": "dft", "known_error": "In our tests of r²SCAN on three strongly magnetic metals, the net moment's fall with pressure was within 12% of the measured one in two of them, but three times too small in YFe₂, and in 29 crystals whose d ln m/d ln V was 1 or more, another meta-GGA found no magnetic order in half, and typically differed by a factor of two in the rest."}, "notes": ["The values leave out spin–orbit coupling."], "caution": "The crystal's structure or ground state is in some doubt; see the notes after the results.", "structure": {"cell": {"a": 7.657, "c": 3.992}, "sites": [["Sc", "3f", 0.3946, 0, 0], ["Sc", "3g", 0.759, 0, 0.5], ["Ga", "1a", 0, 0, 0], ["Te", "2d", "1/3", "2/3", 0.5]], "relaxed_in": "r²SCAN", "starting_structure": "a calculated one, made by putting other elements into a structure from the Materials Project or the Crystallography Open Database and relaxing it with the learned potential PET-OMat"}, "values": {"log_moment_slope_with_log_volume": 2.26, "hydrostatic_bulk_modulus_GPa": 73.2}, "ground_state": {"method": "r²SCAN", "program": "dft", "energy_above_hull_meV_per_atom": 12, "magnetic_order": "antiferromagnetic"}, "notes_on_the_results": {"notes": ["With 2% less and more volume (steps of 0.02 in ln V), and the shape and atoms relaxed, in the same magnetic order, the pressure changes by +1.53 and −1.40 GPa, which is a bulk modulus of 73.2 GPa. Each 1% of volume changes a by 0.30% and c by 0.41%.", "The integral of the spin density's size, which is 0.27 μB per atom, changes by −4.55% when squeezed and by +4.51% when stretched, so d ln m/d ln V is 2.26.", "The remaining notes are on the crystal's structure and ground state.", "The crystal lies 12 meV per atom above another structure of this formula, one built by analogy with a form of Sc₆AgTe₂, in space group Pnma.", "DFT often gives a metal weak moments that the real one lacks, so this one's may not be real."]}, "run_times": {"this_property": ["r²SCAN relaxation in a fixed cell, 6 runs (18 atoms, 240 k-points, spin-polarised): from 1.8 min (1 step) to 4.4 min (3 steps) on 16 vCPUs, summing to 19 min."]}}